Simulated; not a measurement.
{"formula": "Fr2RbScF6", "space_group": "Fm-3m", "property": "refractive index and optical absorption", "method": {"name": "r²SCAN by independent particles, moved to HSE06's gap, without excitons, local fields, phonons or spin–orbit coupling", "program": "dft", "known_error": "In our tests on 54 crystals with direct gaps over 1.2 eV, it missed the refractive index measured below the gap by 3% on average, while Abbe numbers were about a quarter too high, and absorption near the edge was often only half the measured."}, "notes": ["The onsets rest on HSE06's gap, which is too narrow in such halides, and leave out excitons, which lower a real edge and so take back part of that error. In our tests on five, that gap lay from 1.5 eV under the measured edge of absorption to 0.3 above it.", "The remaining notes are on the crystal's structure and ground state.", "Nearly all the compounds of Fr from which the hull is built are copies of like elements' compounds, so a missing competing phase is likelier than usual.", "The gap of a halide in r²SCAN is typically 25 to 35% too narrow, by our tests."], "caution": "Some of these results are doubtful; see the notes after them.", "structure": {"cell": {"a": 9.443}, "sites": [["Fr", "8c", 0.25, 0.25, 0.25], ["Rb", "4a", 0, 0, 0], ["Sc", "4b", 0.5, 0.5, 0.5], ["F", "24e", 0.2858, 0, 0]], "relaxed_in": "r²SCAN", "starting_structure": "a guess, made by putting other elements into another crystal's structure, with its cell estimated from like compounds, by learned potentials and a fit to DFT's volumes"}, "values": {"refractive_index_at_long_wavelengths": 1.53, "electronic_permittivity": 2.34, "refractive_index_at_589_nm": 1.54, "abbe_number": 81, "onset_of_direct_absorption_at_1_per_μm_eV": 8.52, "onset_above_band_gap_eV": 0.15, "onset_of_direct_absorption_at_10_per_μm_eV": 9.18, "direct_absorption_at_589_nm_per_μm": 0, "efficiency_of_an_ideal_solar_cell_0.5_μm_thick_by_direct_absorption_percent": 0.0}, "ground_state": {"method": "r²SCAN", "program": "dft", "energy_above_hull_meV_per_atom": 0, "magnetic_order": "none"}, "notes_on_the_results": {"notes": ["Every transition is moved up by 1.19 eV, which makes the least direct gap 8.41 eV, as in HSE06. The band gap in HSE06 is 8.37 eV, and without phonons nothing is absorbed between the two.", "The transition across r²SCAN's least direct gap, at Γ, is forbidden or nearly so: its Kane energy 2|p|²/m is under 0.01 eV. The first transition at that point whose mean Kane energy is 1 eV or more lies 0.10 eV higher.", "Up to 15 eV, the mean ε₂, smoothed by 0.1 eV, has peaks of 3.5 at 9.6 eV, 3.1 at 11.8 eV, 2.7 at 12.4 eV and 2.7 at 14.2 eV.", "Spin–orbit coupling, which is left out, narrows the least direct gap by 0.21 eV, and may move the onsets by as much."]}, "run_times": {"this_property": ["HSE06 single point with band energies (10 atoms, 3×3×3 k-mesh, bands at 4 k-points): 6 s on 16 vCPUs (AMD EPYC).", "r²SCAN single point with independent-particle optics, 2 runs (10 atoms, 5×5×5 k-mesh): 14 s (1 k-point for the optics, 34 empty bands) and 46 s (52 empty bands, k·p interpolation between the k-points) on 4 vCPUs.", "Together these used 5.6 vCPU-minutes."]}}